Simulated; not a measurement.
{"formula": "Ni2P3O10", "space_group": "P2_1/m", "property": "relaxed structure and formation energy", "method": {"name": "r²SCAN+U (U = 2.4 eV on Ni)", "program": "dft", "known_error": "On oxides and halides with a U in our tests, it missed measured formation enthalpies by 0.03 eV per atom and volumes by 1% on average. Its competing phases and elements may have used any of our builds. Put on one zero, their energies agreed within 0.13 meV per atom in nine of ten, but about one magnetic run in fifty ended in another state."}, "notes": ["A learned potential took the relaxation's first steps, and DFT finished it. No distortion of lower symmetry was looked for, except any that an order of spins or orbitals brings, so the crystal may be unstable against one.", "The hull is built from a list of measured and predicted phases of these elements, in the same method. Most of those were relaxed by a learned potential and then loosely by DFT, which in a few left the potential's cell as it was.", "The energies of the metals with a U, and of O₂, F₂ and Cl₂, each have a shift that is fitted to measured formation enthalpies.", "A label such as P1 counts that element's sites, in the structure's order.", "The formation energy is relative to Ni's fitted energy, black P (measured enthalpies usually start from red P or else from white P, which lies higher) and O₂'s fitted energy.", "Its gap is called direct or indirect in the zone of the magnetic cell, which is twice as large as the crystal's primitive cell and folds its bands.", "In our tests on oxides of divalent Mn or Ni, the gap in r²SCAN with a U was mostly too narrow, by up to 1.8 eV.", "r²SCAN+U can choose the wrong magnetic order, or give one to a crystal that really has none."], "caution": "Some of these results are doubtful; see the notes after them.", "structure": {"cell": {"a": 4.631, "b": 8.304, "c": 8.91, "beta": 98.31}, "sites": [["Ni", "4f", 0.0475, 0.0675, 0.3385], ["P", "2e", 0.3406, 0.25, 0.8132], ["P", "2e", 0.4865, 0.25, 0.1462], ["P", "2e", 0.6081, 0.25, 0.537], ["O", "2e", 0.2959, 0.25, 0.4546], ["O", "2e", 0.5392, 0.25, 0.9749], ["O", "2e", 0.6009, 0.25, 0.7143], ["O", "2e", 0.7924, 0.25, 0.2351], ["O", "4f", 0.1794, 0.0951, 0.7921], ["O", "4f", 0.2287, 0.5959, 0.4927], ["O", "4f", 0.3074, 0.1024, 0.1757]], "relaxed_in": "r²SCAN+U (U = 2.4 eV on Ni)", "before_relaxation": {"source": "a calculated one from the Materials Project", "space_group": "P2_1/m", "cell": {"a": 4.662, "b": 8.339, "c": 8.915, "beta": 98.12}, "sites": [["Ni", "4f", 0.0479, 0.0683, 0.3334], ["P", "2e", 0.3313, 0.25, 0.8162], ["P", "2e", 0.4702, 0.25, 0.151], ["P", "2e", 0.6076, 0.25, 0.5387], ["O", "2e", 0.2961, 0.25, 0.4528], ["O", "2e", 0.5285, 0.25, 0.9776], ["O", "2e", 0.5917, 0.25, 0.7156], ["O", "2e", 0.7824, 0.25, 0.2396], ["O", "4f", 0.167, 0.0953, 0.7946], ["O", "4f", 0.2271, 0.5947, 0.4896], ["O", "4f", 0.3036, 0.0969, 0.1773]]}}, "values": {"formation_energy_eV_per_atom": -2.035, "energy_above_hull_meV_per_atom": 66, "band_gap_eV": 0.25, "gap_is_direct": false, "least_direct_gap_eV": 0.33, "density_g_per_cm3": 3.63, "volume_Å3_per_atom": 11.3, "magnetic_order": "antiferromagnetic", "kind_of_order_is_decided_in_this_method": true, "net_moment_μB_per_formula_unit": 0.0, "dimensions_of_bonding": 3, "is_polar": false, "nearest_neighbours_Å": {"P–O": 1.49, "Ni–O": 1.98}, "neighbours": {"Ni": "6 O at 1.98 to 2.12 Å [NiO₆ octahedron, angles 80 to 110°]", "P1, P2 and P3": "4 O at 1.49 to 1.59 Å", "O1, O4 and O6": "1 P at 1.52 to 1.53 Å and 2 Ni at 2.03 to 2.12 Å", "O2 and O3": "2 P at 1.58 to 1.59 Å (133 to 136° apart)", "O5 and O7": "1 P at 1.49 to 1.52 Å and 1 Ni at 1.98 to 2.04 Å (P–O–Ni 129 to 151°)"}, "shortest_distances_of_other_pairs_Å": {"Ni–Ni": 3.03}, "lowest_mixture_of_other_formulas": [{"formula": "NiP2O6", "space_group": "C2/c", "share_of_atoms": 0.6, "formation_energy_eV_per_atom": -2.218, "structure_is_from": "our own calculations"}, {"formula": "Ni2P2O7", "space_group": "P2_1/c", "share_of_atoms": 0.367, "formation_energy_eV_per_atom": -2.1, "structure_is_from": "the Materials Project"}, {"formula": "O2", "share_of_atoms": 0.033}], "energy_above_that_mixture_meV_per_atom": 66}, "notes_on_the_results": {"notes": ["Through its 6 O, Ni shares edges with 2 Ni, and corners with 6 P. Through its 4 O, P1 shares corners with 2 Ni and 2 P (P–O–P 133 to 136°). Through its 4 O, P2 shares corners with 4 Ni and 1 P (P–O–P 136°). Through its 4 O, P3 shares corners with 6 Ni and 1 P (P–O–P 133°).", "No other structure of this formula was found to lie lower.", "Occupations of the d shells' natural orbitals, out of 1 for each spin, with U = 2.4 eV on Ni: Ni, majority 1.00 × 3, 0.99, 0.98 and minority 1.00 × 2, 0.94, 0.13, 0.12.", "The electrons with a U may settle in several states, and this is the lowest that a search found in this cell."]}, "run_times": {"relaxation_and_ground_state": ["The learned potential PET-OMat, first guess at the structure, which DFT may not use (30 atoms): 17 s on 4 vCPUs (AMD EPYC).", "r²SCAN+U single point, 27 runs (spin-polarised): from 10 s (30 atoms, 45 k-points, light settings) to 72 s (60 atoms, 64 k-points) on 16 vCPUs (AMD EPYC), summing to 8.8 min.", "r²SCAN+U single point (30 atoms, 45 k-points, light settings): 13 s on 4 vCPUs (AMD EPYC).", "r²SCAN+U search for the lowest filling of the orbitals (30 atoms, 8 k-points, spin-polarised, light settings): 3.0 min on 4 vCPUs (AMD EPYC).", "r²SCAN+U search for the lowest filling of the orbitals (60 atoms, 6 k-points, spin-polarised, light settings): 27 s on 16 vCPUs (AMD EPYC).", "r²SCAN+U relaxation, 9 runs: from 13 s (30 atoms, 108 k-points, 2 steps) to 1.9 min (60 atoms, 64 k-points, spin-polarised, 8 steps) on 16 vCPUs (AMD EPYC), summing to 10 min.", "r²SCAN+U single point with band energies, 3 runs (60 atoms, 64 k-points, spin-polarised): from 85 s (bands at 9 k-points) to 2.5 min (bands at 84 k-points) on 16 vCPUs (AMD EPYC), summing to 5.8 min.", "Together these used 6.9 vCPU-hours."]}}